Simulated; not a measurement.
{"formula": "ScAg2In", "space_group": "P6_3/mmc", "property": "orbital make-up of the electronic states", "method": {"name": "r²SCAN, with Löwdin's projections of the states", "program": "our DFT code", "known_error": "In our tests on 61 crystals, our DFT code and VASP agreed within 0.05 eV on a centre and 1 point on a share nine times in ten, but another choice of orbitals often changes a share by 10 to 60% of itself, and typically moves a centre by 0.1 eV, or by 0.3 for an early metal's d and 0.7 for a metal's p."}, "notes": ["Our DFT code projects the states on free atoms' orbitals, made orthogonal by Löwdin's method, and our own script averages over energy, so counts and shares are approximate.", "A shell's centre is the mean energy of the middle 80% of its filled states, over all its element's atoms, and its marks are the means around their 10% and 90% points. Its count includes its share of the bonds, so a formally empty shell has one too.", "Energies are from the Fermi level, and states are counted down to −12 eV, or −17 for Sc 3d, In 5s and In 5p. A shell may have gaps between its marks, so its centre is a mean and needn't be a level. Weight in a distant band can pull a mark far out, and the centre too.", "Densities of states are of both spins, and are converged to about 5%, except beside narrow peaks and in dips. Those at the Fermi level are averaged over about 0.1 eV, so beside a steep edge they take in its tail.", "The rest of the states lies in shells that aren't named, such as most elements' outer s, or in no orbital, as between the atoms. Most metals' empty p shells aren't projected on, so their neighbours' counts and shares take in part of that weight.", "The d shell of Sc is wide enough to take in part of the neighbours' states, so its weight in the filled states and at the Fermi level can be too high.", "These states are calculated without spin–orbit coupling, which would split In 5p."], "structure": {"cell": {"a": 4.655, "c": 8.619}, "sites": [["Sc", "2c", "1/3", "2/3", 0.25], ["Ag", "4f", "1/3", "2/3", 0.5905], ["In", "2a", 0, 0, 0]], "relaxed_in": "r²SCAN", "starting_structure": "a calculated one from the Open Quantum Materials Database"}, "values": {"filled_shells": {"Sc 3d": {"electrons_per_atom": 1.8, "centre_eV": -1.77, "lower_mark_eV": -5.8, "upper_mark_eV": -0.2}, "Ag 4d": {"electrons_per_atom": 9.7, "centre_eV": -5.39, "lower_mark_eV": -6.2, "upper_mark_eV": -4.4}, "In 5s": {"electrons_per_atom": 1.3, "centre_eV": -6.03, "lower_mark_eV": -8.0, "upper_mark_eV": -2.0}, "In 5p": {"electrons_per_atom": 2.7, "centre_eV": -2.65, "lower_mark_eV": -6.0, "upper_mark_eV": -0.5}}, "states_at_the_fermi_level_per_eV_per_atom": 0.6, "mean_states_per_eV_per_atom_in_ranges_from_the_fermi_level": {"−1.5 to 0 eV": 0.48, "−0.3 to 0 eV": 0.5, "0 to 0.3 eV": 0.57, "0 to 1.5 eV": 0.53}, "shares_at_the_fermi_level_percent": {"Sc 3d": 57, "In 5p": 23, "Ag 4d": 6, "In 5s": 1, "the rest": 13}, "states_at_the_fermi_level_per_eV_per_atom_of_its_element": {"Sc 3d": 1.38, "Ag 4d": 0.071, "In 5s": 0.022, "In 5p": 0.55}}, "ground_state": {"method": "r²SCAN", "program": "our DFT code", "energy_above_hull_meV_per_atom": 77, "magnetic_order": "none"}, "notes_on_the_results": {"notes": ["Within 1.5 eV of the Fermi level the density of states, per eV and atom and averaged over about 0.1 eV, is highest (1.50) at the upper end of that range. Within 1.5 eV of the Fermi level it is lowest (0.29) at +0.85 eV.", "The remaining notes are on the crystal's structure and ground state.", "The crystal lies 77 meV per atom above another structure of this formula, a measured one (COD 1509650) in space group Fm-3m."]}, "run_times": {"this_property": ["Our DFT code, r²SCAN single point with density of states (8 atoms, 324 k-points, 2,048-point k-mesh for the density of states): 60 s on 4 vCPUs (Intel Xeon)."]}}